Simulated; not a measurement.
{"fragment": "SiHI3", "formula": "SiHI3", "face": "CoSi₂(110)", "about": "Part of a network of reactions for the thermal atomic layer deposition of CoSi2 on itself. The slab was cut from the crystal at rev-vdW-DF2's lattice (a = 5.349 Å), and is 7.6 Å thick, with its lowest 60% of atoms held and Co and Si outermost. In rev-vdW-DF2 its surface energy is 16% above that of the lowest face that was tried, (111), at chemical potentials midway between those of the film's equilibria with its two neighbouring solids. In rev-vdW-DF2's tests of this slab with Cl, CO and an adatom, a finer k-mesh than the energies' moved an energy of adsorption by up to 0.03 eV (1.8%), a wider cell (where the site was the same) by 0.02 eV (1.3%), and more held layers by 0.03 eV (1.8%), where the percentages are of those energies' mean size.", "method": "Plane-wave PAW DFT. rev-vdW-DF2 made the structures and vibrations, from starts that learned potentials proposed, and r²SCAN+rVV10, optB88-vdW and RPBE are single points on those structures. optB88-vdW is close kin to rev-vdW-DF2, so their agreement shows little, and RPBE has no dispersion, so it binds large fragments too weakly. A star marks what is adsorbed. Each fragment is alone in its cell on a clean face, where a film that grows is crowded and rough. Energies are electronic, with no zero-point energy unless they say so. The slab is Co30Si60, with its lowest 54 atoms held, in a cell of 1.21 nm² by 27.5 Å, with a dipole correction. Its k-mesh is 2×2 shifted for structures and 3×3 shifted for energies, which are extrapolated from a Gaussian smearing of 0.2 eV. Each energy had a search for lower electronic states. rev-vdW-DF2's also tested for a magnet, and the other methods have spin only where it found one. Free molecules and solids were relaxed in rev-vdW-DF2 too, in cells and meshes of their own, and each method has one cutoff for them and the slab. Atoms count as bonded within 1.22 times the sum of their covalent radii plus 0.1 Å, and hollows of different stacking aren't told apart. Wavenumbers are with the slab held still, so by the reduced mass the stretch of a bond to one of its atoms is too low, by up to about half where that atom is much the lighter.", "search": "The learned potential PET-MAD relaxed 112 starts, which were made by bringing the free molecule down onto the face, so a form that lies behind a barrier isn't among them. It then tried 64 changes to the lowest. Another learned potential relaxed 144 more starts. DFT relaxed 5 of the proposed structures.", "known_errors": ["Against 9 binding energies of H, O and small molecules on Ru, Rh and Ir, derived from measurements, the mean absolute error was 0.33 eV (29% of the mean size) in rev-vdW-DF2, 0.49 (43%) in r²SCAN+rVV10, 0.33 (29%) in optB88-vdW and 0.29 (25%) in RPBE. In rev-vdW-DF2, all of them were too strong. RPBE's error is mostly that of NH₃ and two alkanes, which it binds too weakly or not at all. In rev-vdW-DF2, 7 differences between them of over 0.2 eV (0.61 on average) were 25% off, and 100% had the right sign. So rev-vdW-DF2 missed our pass mark (0.2 eV and 25%, with differences under 50% off and 85% right in sign). Trends between faces are barely tested. No measured case had a halogen, a precursor or a large ligand, or was on Mo or a compound.", "A random 75 early fragments were searched again, about three times as hard and from another seed. In rev-vdW-DF2 that found a state over 0.1 eV lower (3% of a mean formation energy) in 6 of them, by at most 0.8 eV. The larger ones among them had had about 50 to 65 starts on PET-MAD, where later ones have 112."], "first_starts_that_became_something_else_on_PET-MAD": {"SiI3* + H*": 37, "SiI2* + H* + I*": 1}, "adsorption_energy_eV": {"reaction": "SiHI3(g) → SiHI3*", "rev-vdW-DF2": -1.1, "r²SCAN+rVV10": -1.22, "optB88-vdW": -1.15, "RPBE": 0.19, "range": "1.41 eV, 154% of their mean size (0.12 eV without RPBE)", "signs": "differ, but only by RPBE's"}, "formation_energy_eV": {"reaction": "3 HI(g) + SiH4(g) → SiHI3* + 3 H2(g)", "rev-vdW-DF2": -3.12, "r²SCAN+rVV10": -3.32, "optB88-vdW": -3.22, "RPBE": -1.62, "range": "1.70 eV, 60% of their mean size (0.20 eV without RPBE)", "signs": "agree"}, "desorption": {"about": "Whole, by detailed balance with an ideal gas, assuming that every collision sticks with no barrier, on 15 sites a nm². It may react sooner. The adsorbate's atoms vibrate harmonically on a rigid slab, with imaginary modes and those under 50 cm⁻¹ raised to that, which understates the entropy of what is loosely bound.", "°C": [200, 300, 400], "rev-vdW-DF2_zero_point_change_on_adsorbing_eV": 0.0, "free_energy_of_adsorption_at_10_Pa_eV": {"rev-vdW-DF2": [0.26, 0.53, 0.8], "r²SCAN+rVV10": [0.15, 0.42, 0.69], "optB88-vdW": [0.21, 0.48, 0.75]}, "log10_rate_constant_per_s": {"rev-vdW-DF2": [6.4, 8.3, 9.5], "r²SCAN+rVV10": [5.2, 7.2, 8.7], "optB88-vdW": [5.9, 7.8, 9.2], "range": [1.2, 1.1, 0.8]}, "unbound_at_this_structure_or_too_weakly_bound_for_a_rate_in": ["RPBE"]}, "in_rev-vdW-DF2": {"bonded": "I to 1 Co (×2)", "bonds_to_the_slab_Å": {"I1–Co(s)": [2.67], "I4–Co(s)": [2.68]}, "own_bonds_Å": {"I1–Si2": 2.5, "Si2–H3": 1.49, "Si2–I4": 2.5, "Si2–I5": 2.45}, "bader_charge_e": 0.13, "bader_charges_e": {"I1": -0.31, "Si2": 1.76, "H3": -0.6, "I4": -0.31, "I5": -0.41}, "work_function_eV": {"clean": 5.09, "with_it": 4.2}, "d_band_centre_of_the_bonded_atoms_when_clean_eV": -1.17, "largest_move_of_a_slab_atom_Å": 0.21, "wavenumbers_cm-1": "16 26 27 37 66 71 75 78 115 243 326 356 600 626 2152", "poses_and_their_eV_above_it_on_the_structures_mesh": [["I to 1 Co (×2)", 0.0], ["I to 1 Co (×2)", 0.06]], "structure_Å": "I1 0.00 0.00 2.76; Si2 1.72 -1.55 3.71; H3 1.50 -1.62 5.18; I4 1.37 -3.84 2.76; I5 3.96 -0.75 3.15; Co(s) 0.45 -0.01 0.12; Co(s) 1.71 -3.55 0.12"}, "doubts": ["Some of these results are doubtful; see the notes after them."], "notes_on_the_results": {"doubts": ["In DFT 1 of its 5 starts didn't stay whole, and the lowest of those became SiI3* + H*, so this minimum may be a high and short-lived one, whose energy is no guide to how strongly the face binds it."]}, "run_times": ["a search for a fragment's poses with the learned potential PET-MAD (95 atoms): 920 s on 16 vCPUs (Intel Xeon).", "relaxations with a learned potential, and not DFT (95 atoms): 20 s on one shared H100.", "rev-vdW-DF2 relaxation of a slab, 6 runs (90 to 95 atoms): 25 to 278 s each on 16 vCPUs (AMD EPYC, Intel Xeon).", "rev-vdW-DF2 single point on a slab, with a search for lower electronic states, 3 runs (90 to 95 atoms): 54 to 509 s each on 16 vCPUs (AMD EPYC, Intel Xeon).", "r²SCAN+rVV10 single point on a slab, with a search for lower electronic states, 2 runs (90 to 95 atoms): 150 to 262 s each on 16 vCPUs (AMD EPYC, Intel Xeon).", "optB88-vdW single point on a slab, with a search for lower electronic states, 2 runs (90 to 95 atoms): 86 to 174 s each on 16 vCPUs (AMD EPYC, Intel Xeon).", "RPBE single point on a slab, with a search for lower electronic states, 2 runs (90 to 95 atoms): 65 to 95 s each on 16 vCPUs (AMD EPYC, Intel Xeon).", "rev-vdW-DF2 force constants of an adsorbate by finite differences in the DFT code (95 atoms): 792 s on 16 vCPUs (Intel Xeon)."]}